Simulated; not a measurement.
{"series": "CH2NCH* → CH2N* + CH*, on the clean faces of conductors", "what_changes": "the face", "about": "These values are gathered from the members' own records, and the series may have further members that aren't given here. A pair of members is compared in the methods that have both. The methods disagree on it if two put it in opposite orders, each by more than any stated margin, and it's otherwise too close to tell if one is within that margin. Signs are counted likewise. A percentage is null where the mean size is within the margin. Agreement between methods doesn't show that they're right.", "quantities": [{"quantity": "the reaction's energy, in eV", "methods_and_checks": ["Plane-wave PAW DFT. rev-vdW-DF2 made the structures and vibrations, from starts that learned potentials proposed, and r²SCAN+rVV10, optB88-vdW and RPBE are single points on those structures. optB88-vdW is close kin to rev-vdW-DF2, so their agreement shows little, and RPBE has no dispersion, so it binds large fragments too weakly. A star marks what is adsorbed. Each fragment is alone in its cell on a clean face, where a film that grows is crowded and rough. Energies are electronic, with no zero-point energy unless they say so. Against 9 binding energies of H, O and small molecules on Ru, Rh and Ir, derived from measurements, the mean absolute error was 0.33 eV (29% of the mean size) in rev-vdW-DF2, 0.49 (43%) in r²SCAN+rVV10, 0.33 (29%) in optB88-vdW and 0.29 (25%) in RPBE. In rev-vdW-DF2, all of them were too strong. RPBE's error is mostly that of NH₃ and two alkanes, which it binds too weakly or not at all. In rev-vdW-DF2, 7 differences between them of over 0.2 eV (0.61 on average) were 25% off, and 100% had the right sign. So rev-vdW-DF2 missed our pass mark (0.2 eV and 25%, with differences under 50% off and 85% right in sign). Trends between faces are barely tested. No measured case had a halogen, a precursor or a large ligand, or was on Mo or a compound."], "members": [{"member": "CsCl-type RuSi(110)", "rev-vdW-DF2": -0.49, "r²SCAN+rVV10": -0.6, "optB88-vdW": -0.45, "RPBE": -0.15}, {"member": "TaSi₂(10-12)", "note": "CH2NCH* moves an atom of the slab by 1.05 Å, so it doesn't simply lie on the face as that was cut. CH2N* moves an atom of the slab by 0.82 Å, so it doesn't simply lie on the face as that was cut.", "rev-vdW-DF2": -0.69, "r²SCAN+rVV10": -0.76, "optB88-vdW": -0.73, "RPBE": -0.62}, {"member": "tetragonal MoSi₂(110)", "rev-vdW-DF2": -1.31, "r²SCAN+rVV10": -1.52, "optB88-vdW": -1.34, "RPBE": -1.28}, {"member": "tetragonal MoSi₂(112)", "note": "CH* moves distant atoms of the slab by up to 0.46 Å, so its energy may include a change of the face itself.", "rev-vdW-DF2": -0.59, "r²SCAN+rVV10": -0.66, "optB88-vdW": -0.64, "RPBE": -0.46}, {"member": "tetragonal WSi₂(112)", "note": "CH* moves distant atoms of the slab by up to 0.43 Å, so its energy may include a change of the face itself.", "rev-vdW-DF2": -0.66, "r²SCAN+rVV10": -0.75, "optB88-vdW": -0.7, "RPBE": -0.52}, {"member": "θ-CuAl₂(001)", "rev-vdW-DF2": -0.79, "r²SCAN+rVV10": -0.86, "optB88-vdW": -0.93, "RPBE": -0.74}], "agreement": {"margin": 0.05, "all methods but RPBE": {"on_each_member's_sign": {"agree": 6, "disagree": 0}, "on_each_pair's_order": {"agree": 14, "disagree": 0, "too_close_to_tell": 1}}, "all methods": {"on_each_member's_sign": {"agree": 6, "disagree": 0}, "on_each_pair's_order": {"agree": 14, "disagree": 0, "too_close_to_tell": 1}}, "r²SCAN+rVV10 against rev-vdW-DF2": {"on_each_member's_sign": {"agree": 6, "disagree": 0}, "on_each_pair's_order": {"agree": 14, "disagree": 0, "too_close_to_tell": 1}, "mean_difference": -0.103, "mean_absolute_difference_as_percent_of_the_mean_size": 13.7, "mean_absolute_difference_in_changes_between_members_as_percent_of_their_mean_size": 17.8}, "optB88-vdW against rev-vdW-DF2": {"on_each_member's_sign": {"agree": 6, "disagree": 0}, "on_each_pair's_order": {"agree": 14, "disagree": 0, "too_close_to_tell": 1}, "mean_difference": -0.0433, "mean_absolute_difference_as_percent_of_the_mean_size": 7.5, "mean_absolute_difference_in_changes_between_members_as_percent_of_their_mean_size": 20.3}, "RPBE against rev-vdW-DF2": {"on_each_member's_sign": {"agree": 6, "disagree": 0}, "on_each_pair's_order": {"agree": 14, "disagree": 0, "too_close_to_tell": 1}, "mean_difference": 0.127, "mean_absolute_difference_as_percent_of_the_mean_size": 16.8, "mean_absolute_difference_in_changes_between_members_as_percent_of_their_mean_size": 39.7}}}, {"quantity": "the barrier, as the rise from the reactants to the highest of them, the top and the products, in eV", "methods_and_checks": ["Plane-wave PAW DFT. rev-vdW-DF2 made the structures and vibrations, from starts that learned potentials proposed, and r²SCAN+rVV10, optB88-vdW and RPBE are single points on those structures. optB88-vdW is close kin to rev-vdW-DF2, so their agreement shows little, and RPBE has no dispersion, so it binds large fragments too weakly. A star marks what is adsorbed. Each fragment is alone in its cell on a clean face, where a film that grows is crowded and rough. Energies are electronic, with no zero-point energy unless they say so. Against 15 barriers of small molecules on Ru, Rh, Ir and NiAl, derived from measurements (three are those of functionals that match molecular beams, one of them RPBE), the mean absolute error was 0.41 eV (46% of the mean size) in rev-vdW-DF2, 0.50 (55%) in r²SCAN+rVV10, 0.35 (39%) in optB88-vdW and 0.16 (18%) in RPBE. On average rev-vdW-DF2 put the 7 from the gas 0.56 eV (77%) too low, the 5 splittings on the surface 0.29 eV (31%) too low and the 3 recombinations 0.28 eV (22%) too high. In rev-vdW-DF2, 29 differences between them of over 0.2 eV (0.87 on average) were 58% off, and 86% had the right sign. So rev-vdW-DF2 missed our pass mark (0.2 eV and 25%, with differences under 50% off and 85% right in sign). RPBE met it. Trends between faces are barely tested. No measured case had a halogen, a precursor or a large ligand, or was on Mo or a silicide."], "members": [{"member": "CsCl-type RuSi(110)", "rev-vdW-DF2": 0.99, "r²SCAN+rVV10": 0.99, "optB88-vdW": 1.03, "RPBE": 1.29}, {"member": "TaSi₂(10-12)", "note": "CH2NCH* moves an atom of the slab by 1.05 Å, so it doesn't simply lie on the face as that was cut. CH2N* moves an atom of the slab by 0.82 Å, so it doesn't simply lie on the face as that was cut. The top moves an atom of the slab by 1.2 Å, so it doesn't simply lie on the face as that was cut. ", "rev-vdW-DF2": 1.02, "r²SCAN+rVV10": 1.04, "optB88-vdW": 1.01, "RPBE": 1.05}, {"member": "tetragonal MoSi₂(110)", "rev-vdW-DF2": 0.92, "r²SCAN+rVV10": 1.0, "optB88-vdW": 0.9, "RPBE": 0.91}, {"member": "tetragonal MoSi₂(112)", "note": "CH* moves distant atoms of the slab by up to 0.46 Å, so its energy may include a change of the face itself. The top moves an atom of the slab by 1.53 Å, so it doesn't simply lie on the face as that was cut.", "rev-vdW-DF2": 1.46, "r²SCAN+rVV10": 1.47, "optB88-vdW": 1.35, "RPBE": 1.51}, {"member": "tetragonal WSi₂(112)", "note": "CH* moves distant atoms of the slab by up to 0.43 Å, so its energy may include a change of the face itself. ", "rev-vdW-DF2": 1.47, "r²SCAN+rVV10": 1.48, "optB88-vdW": 1.47, "RPBE": 1.72}, {"member": "θ-CuAl₂(001)", "rev-vdW-DF2": 1.3, "r²SCAN+rVV10": 1.36, "optB88-vdW": 1.22, "RPBE": 1.5}], "agreement": {"margin": 0.05, "all methods but RPBE": {"on_each_member's_sign": {"agree": 6, "disagree": 0}, "on_each_pair's_order": {"agree": 11, "disagree": 0, "too_close_to_tell": 4}}, "all methods": {"on_each_member's_sign": {"agree": 6, "disagree": 0}, "on_each_pair's_order": {"agree": 10, "disagree": 0, "too_close_to_tell": 5}}, "r²SCAN+rVV10 against rev-vdW-DF2": {"on_each_member's_sign": {"agree": 6, "disagree": 0}, "on_each_pair's_order": {"agree": 11, "disagree": 0, "too_close_to_tell": 4}, "mean_difference": 0.03, "mean_absolute_difference_as_percent_of_the_mean_size": 2.5, "mean_absolute_difference_in_changes_between_members_as_percent_of_their_mean_size": 12.6}, "optB88-vdW against rev-vdW-DF2": {"on_each_member's_sign": {"agree": 6, "disagree": 0}, "on_each_pair's_order": {"agree": 13, "disagree": 0, "too_close_to_tell": 2}, "mean_difference": -0.03, "mean_absolute_difference_as_percent_of_the_mean_size": 3.6, "mean_absolute_difference_in_changes_between_members_as_percent_of_their_mean_size": 22.5}, "RPBE against rev-vdW-DF2": {"on_each_member's_sign": {"agree": 6, "disagree": 0}, "on_each_pair's_order": {"agree": 12, "disagree": 0, "too_close_to_tell": 3}, "mean_difference": 0.137, "mean_absolute_difference_as_percent_of_the_mean_size": 11.7, "mean_absolute_difference_in_changes_between_members_as_percent_of_their_mean_size": 53.2}}}]}